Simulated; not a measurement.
{"formula": "Sr2PdIrO6", "space_group": "C2/m", "property": "surface energy and band edges", "of": {"face": "(1 0 0)", "termination": "Sr, with O at 0.54 Å beneath it as cut"}, "method": {"name": "r²SCAN on a slab, with HSE06 for the band edges that are marked so", "program": "dft", "known_error": "Magnets with a gap are untested, and on ten faces of other crystals ionisation energies were on average 0.8 eV too low in r²SCAN and 0.4 eV off in HSE06, and up to 1.7 and 1.1 too low."}, "notes": ["The slab was started in the crystal's magnetic order, and no other was tried at the face.", "The moments are sizes, for each element's outermost atoms, however deep those lie. Each is within a sphere whose radius is about 0.4 of its atom's shortest bond, so a change in that bond at the face changes the value by that alone.", "The cut breaks 29.4 Sr–O (2.46 to 2.95 Å) bonds per nm², for the two new faces together.", "The slab's atoms weren't shaken in DFT, so any distortion that orders the orbitals at the face may have been missed. In our tests with a U on six faces whose ions have a choice of orbitals, shaking lowered two surface energies, by 12 and 23%.", "The slab is bare and stoichiometric. A learned potential (PET-OMat) chose its cut and starting positions, from which r²SCAN relaxed it, with its middle held. A reconstruction may have been missed.", "The remaining notes are on the crystal's structure and ground state.", "With spin–orbit coupling a gap in r²SCAN is usually too narrow, so it needn't be nearer the real one than the gap without.", "The magnetic orders were compared without spin–orbit coupling, which is strong on Ir, and can change which is lowest.", "r²SCAN can choose the wrong magnetic order, or give one to a crystal that really has none."], "caution": "The crystal's structure or ground state is in some doubt; see the notes after the results.", "structure": {"cell": {"a": 10.557, "b": 5.388, "c": 5.042, "beta": 109.39}, "sites": [["Sr", "4i", 0.2284, 0, 0.7118], ["Pd", "2a", 0, 0, 0], ["Ir", "2d", 0, 0.5, 0.5], ["O", "4i", 0.326, 0, 0.2273], ["O", "8j", 0.0723, 0.2485, 0.3083]], "relaxed_in": "r²SCAN", "starting_structure": "a calculated one from the Alexandria database", "slab": {"atoms": 100, "thickness_A": 24.9, "surface_cell": {"a": 5.39, "b": 10.08, "gamma": 90.0}}}, "values": {"surface_energy_J_per_m2": 1.24, "ionisation_energy_eV": 2.76, "electron_affinity_eV": 2.21, "ionisation_energy_hse06_eV": 3.6, "electron_affinity_hse06_eV": 1.86, "gap_at_face_eV": 0.54, "tensile_surface_stress_averaged_over_directions_N_per_m": -0.3, "outer_atoms_move_out_from_slab_middle_A": {"Sr": -0.51}, "moment_within_spheres_of_topmost_atoms_μB": {"O": 0.42, "Ir": 0.99}, "their_moment_within_spheres_in_the_crystal_μB": {"O": 0.31, "Ir": 1.03}}, "ground_state": {"method": "r²SCAN", "program": "dft", "energy_above_hull_meV_per_atom": 29, "magnetic_order": "antiferromagnetic"}, "notes_on_the_results": {"notes": ["The values leave out spin–orbit coupling, which takes the crystal's gap from 0.54 to 0.41 eV, and can move both band edges.", "Another cut of this face gives 1.38 J/m².", "The remaining notes are on the crystal's structure and ground state.", "Without a U, the gap in r²SCAN of a compound with moments on an open d shell can be several times too narrow."]}, "run_times": {"this_property": ["The learned potential PET-OMat, first guess at the structure, which DFT may not use (20 atoms): 16 s on 4 vCPUs (AMD EPYC).", "The learned potential PET-OMat, screening and relaxations of candidate slabs, 4 runs: from 73 s (at most 96 atoms, 1 face) to 7.8 min (at most 96 atoms, 11 faces) on 16 vCPUs (AMD EPYC), summing to 18 min.", "r²SCAN relaxation in a fixed cell, 12 runs (spin-polarised, cell with vacuum): from 80 s (60 atoms, 15 k-points, 6 steps) to 8.6 min (100 atoms, 28 k-points, 6 steps) on 16 vCPUs, summing to 46 min.", "r²SCAN single point, 21 runs (spin-polarised): from 21 s (20 atoms, 120 k-points) to 12 min (100 atoms, 66 k-points, cell with vacuum) on 16 vCPUs, summing to 62 min.", "r²SCAN single point with band energies, 5 runs (spin-polarised): from 13 s (20 atoms, 81 k-points, bands at 1 k-point) to 8.3 min (100 atoms, 66 k-points, bands at 18 k-points, cell with vacuum) on 16 vCPUs, summing to 23 min.", "r²SCAN single point with band energies (20 atoms, 24 k-points, bands at 1 k-point, spin-polarised): 25 s on 4 vCPUs (AMD EPYC).", "HSE06 single point with band energies (20 atoms, 24 k-points, bands at 3 k-points, spin-polarised): 56 s on 16 vCPUs (AMD EPYC).", "HSE06 single point, 5 runs (spin-polarised, cell with vacuum): from 4.6 min (60 atoms, 6 k-points) to 17 min (80 atoms, 6 k-points) on 16 vCPUs, summing to 50 min.", "Together these used 54 vCPU-hours.", "These runs were for 5 cuts of its faces together."]}}